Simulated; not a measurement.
{"series": "A molecule breaks one of a surface atom's bonds (the etchant: H₂O; the proton's relay: none; the surface: α-cristobalite SiO₂(101) with 4.9 single silanols per nm²; the site: 1; the bond: to *O (a back bond); the atom's bonds to the solid: 3)", "what_changes": "the atom's end groups", "about": "These values are gathered from the members' own records, and the series may have further members that aren't given here. A pair of members is compared in the methods that have both. The methods disagree on it if two put it in opposite orders, each by more than any stated margin, and it's otherwise too close to tell if one is within that margin. Signs are counted likewise. A percentage is null where the mean size is within the margin. Agreement between methods doesn't show that they're right.", "quantities": [{"quantity": "the barrier from the lowest earlier minimum on the surface to the saddle, in eV", "methods_and_checks": ["Plane-wave PAW DFT on slabs in the DFT code, with no zero-point terms. A learned potential proposed the structures, r²SCAN+rVV10 converged them, and any other method is a single point on those. Where 17 saddles from the same search were set against experiments, mostly for small molecules on silicon and metals, r²SCAN+rVV10's energy from the gas was off by 0.38 eV on average (70% of their mean size), and too low in 16. Against seven measured activation energies of eliminations from silanes, halodisilanes and germanes in the gas, r²SCAN+rVV10 with zero-point terms was off by 0.18 eV on average (8%), and missed our mark on the changes between like reactions (0.28 eV off, or about 100% of their mean size). On those molecules ωB97M-V (7%) and CCSD(T) (5%) met our marks. The highest step of one atom's removal didn't predict the measured activation energies of eight whole etches of Si and SiO₂, and missed our mark. Three of those, all by halogens or their atoms, had a stage for which no path to a stable product was found, and the other five were off by 0.8 eV on average (about 80%). RPBE has no dispersion term, so can put a state that dispersion binds, as it does a large adsorbed molecule, far too high. The methods' agreement is therefore also counted without it. A value “on a cluster” is a hybrid's on the slab, corrected to the named method on a cluster that is cut from it, and so isn't independent of that hybrid's."], "members": [{"member": "(OH)", "r²SCAN+rVV10": 1.67, "CCSD(T) on a cluster": 1.85, "HSE06-D3(BJ)": 1.76, "rev-vdW-DF2": 1.63, "RPBE": 1.83, "ωB97M-V": 1.75}, {"member": "F", "note": "Its own record lists a doubt.", "r²SCAN+rVV10": 1.7, "CCSD(T) on a cluster": 1.89, "HSE06-D3(BJ)": 1.79, "rev-vdW-DF2": 1.69, "RPBE": 1.95, "ωB97M-V": 1.77}, {"member": "H", "r²SCAN+rVV10": 1.89, "CCSD(T) on a cluster": 2.04, "HSE06-D3(BJ)": 1.95, "rev-vdW-DF2": 1.83, "RPBE": 1.92, "ωB97M-V": 1.95}], "agreement": {"margin": 0.03, "all methods but CCSD(T) on a cluster and RPBE": {"on_each_member's_sign": {"agree": 3, "disagree": 0}, "on_each_pair's_order": {"agree": 2, "disagree": 0, "too_close_to_tell": 1}}, "all methods": {"on_each_member's_sign": {"agree": 3, "disagree": 0}, "on_each_pair's_order": {"agree": 1, "disagree": 0, "too_close_to_tell": 2}}, "HSE06-D3(BJ) against r²SCAN+rVV10": {"on_each_member's_sign": {"agree": 3, "disagree": 0}, "on_each_pair's_order": {"agree": 2, "disagree": 0, "too_close_to_tell": 1}, "mean_difference": 0.08, "mean_absolute_difference_as_percent_of_the_mean_size": 4.6, "mean_absolute_difference_in_changes_between_members_as_percent_of_their_mean_size": 13.6}, "rev-vdW-DF2 against r²SCAN+rVV10": {"on_each_member's_sign": {"agree": 3, "disagree": 0}, "on_each_pair's_order": {"agree": 2, "disagree": 0, "too_close_to_tell": 1}, "mean_difference": -0.0367, "mean_absolute_difference_as_percent_of_the_mean_size": 2.1, "mean_absolute_difference_in_changes_between_members_as_percent_of_their_mean_size": 22.7}, "ωB97M-V against r²SCAN+rVV10": {"on_each_member's_sign": {"agree": 3, "disagree": 0}, "on_each_pair's_order": {"agree": 2, "disagree": 0, "too_close_to_tell": 1}, "mean_difference": 0.07, "mean_absolute_difference_as_percent_of_the_mean_size": 4.0, "mean_absolute_difference_in_changes_between_members_as_percent_of_their_mean_size": 9.1}, "CCSD(T) on a cluster against r²SCAN+rVV10": {"on_each_member's_sign": {"agree": 3, "disagree": 0}, "on_each_pair's_order": {"agree": 2, "disagree": 0, "too_close_to_tell": 1}, "mean_difference": 0.173, "mean_absolute_difference_as_percent_of_the_mean_size": 9.9, "mean_absolute_difference_in_changes_between_members_as_percent_of_their_mean_size": 18.2}, "RPBE against r²SCAN+rVV10": {"on_each_member's_sign": {"agree": 3, "disagree": 0}, "on_each_pair's_order": {"agree": 1, "disagree": 0, "too_close_to_tell": 2}, "mean_difference": 0.147, "mean_absolute_difference_as_percent_of_the_mean_size": 8.4, "mean_absolute_difference_in_changes_between_members_as_percent_of_their_mean_size": 100.0}}}, {"quantity": "the largest rise on the whole way from the reactants to the products, any desorption included, in eV", "methods_and_checks": ["Plane-wave PAW DFT on slabs in the DFT code, with no zero-point terms. A learned potential proposed the structures, r²SCAN+rVV10 converged them, and any other method is a single point on those. Where 17 saddles from the same search were set against experiments, mostly for small molecules on silicon and metals, r²SCAN+rVV10's energy from the gas was off by 0.38 eV on average (70% of their mean size), and too low in 16. Against seven measured activation energies of eliminations from silanes, halodisilanes and germanes in the gas, r²SCAN+rVV10 with zero-point terms was off by 0.18 eV on average (8%), and missed our mark on the changes between like reactions (0.28 eV off, or about 100% of their mean size). On those molecules ωB97M-V (7%) and CCSD(T) (5%) met our marks. The highest step of one atom's removal didn't predict the measured activation energies of eight whole etches of Si and SiO₂, and missed our mark. Three of those, all by halogens or their atoms, had a stage for which no path to a stable product was found, and the other five were off by 0.8 eV on average (about 80%). RPBE has no dispersion term, so can put a state that dispersion binds, as it does a large adsorbed molecule, far too high. The methods' agreement is therefore also counted without it. A value “on a cluster” is a hybrid's on the slab, corrected to the named method on a cluster that is cut from it, and so isn't independent of that hybrid's."], "members": [{"member": "(OH)", "r²SCAN+rVV10": 1.67, "CCSD(T) on a cluster": 1.85, "HSE06-D3(BJ)": 1.76, "rev-vdW-DF2": 1.63, "RPBE": 1.83, "ωB97M-V": 1.75}, {"member": "F", "note": "Its own record lists a doubt.", "r²SCAN+rVV10": 1.7, "CCSD(T) on a cluster": 1.89, "HSE06-D3(BJ)": 1.79, "rev-vdW-DF2": 1.69, "RPBE": 1.95, "ωB97M-V": 1.77}, {"member": "H", "r²SCAN+rVV10": 1.89, "CCSD(T) on a cluster": 2.04, "HSE06-D3(BJ)": 1.95, "rev-vdW-DF2": 1.83, "RPBE": 1.92, "ωB97M-V": 1.95}], "agreement": {"margin": 0.03, "all methods but CCSD(T) on a cluster and RPBE": {"on_each_member's_sign": {"agree": 3, "disagree": 0}, "on_each_pair's_order": {"agree": 2, "disagree": 0, "too_close_to_tell": 1}}, "all methods": {"on_each_member's_sign": {"agree": 3, "disagree": 0}, "on_each_pair's_order": {"agree": 1, "disagree": 0, "too_close_to_tell": 2}}, "HSE06-D3(BJ) against r²SCAN+rVV10": {"on_each_member's_sign": {"agree": 3, "disagree": 0}, "on_each_pair's_order": {"agree": 2, "disagree": 0, "too_close_to_tell": 1}, "mean_difference": 0.08, "mean_absolute_difference_as_percent_of_the_mean_size": 4.6, "mean_absolute_difference_in_changes_between_members_as_percent_of_their_mean_size": 13.6}, "rev-vdW-DF2 against r²SCAN+rVV10": {"on_each_member's_sign": {"agree": 3, "disagree": 0}, "on_each_pair's_order": {"agree": 2, "disagree": 0, "too_close_to_tell": 1}, "mean_difference": -0.0367, "mean_absolute_difference_as_percent_of_the_mean_size": 2.1, "mean_absolute_difference_in_changes_between_members_as_percent_of_their_mean_size": 22.7}, "ωB97M-V against r²SCAN+rVV10": {"on_each_member's_sign": {"agree": 3, "disagree": 0}, "on_each_pair's_order": {"agree": 2, "disagree": 0, "too_close_to_tell": 1}, "mean_difference": 0.07, "mean_absolute_difference_as_percent_of_the_mean_size": 4.0, "mean_absolute_difference_in_changes_between_members_as_percent_of_their_mean_size": 9.1}, "CCSD(T) on a cluster against r²SCAN+rVV10": {"on_each_member's_sign": {"agree": 3, "disagree": 0}, "on_each_pair's_order": {"agree": 2, "disagree": 0, "too_close_to_tell": 1}, "mean_difference": 0.173, "mean_absolute_difference_as_percent_of_the_mean_size": 9.9, "mean_absolute_difference_in_changes_between_members_as_percent_of_their_mean_size": 18.2}, "RPBE against r²SCAN+rVV10": {"on_each_member's_sign": {"agree": 3, "disagree": 0}, "on_each_pair's_order": {"agree": 1, "disagree": 0, "too_close_to_tell": 2}, "mean_difference": 0.147, "mean_absolute_difference_as_percent_of_the_mean_size": 8.4, "mean_absolute_difference_in_changes_between_members_as_percent_of_their_mean_size": 100.0}}}, {"quantity": "the saddle's energy from the gas, in eV", "methods_and_checks": ["Plane-wave PAW DFT on slabs in the DFT code, with no zero-point terms. A learned potential proposed the structures, r²SCAN+rVV10 converged them, and any other method is a single point on those. Where 17 saddles from the same search were set against experiments, mostly for small molecules on silicon and metals, r²SCAN+rVV10's energy from the gas was off by 0.38 eV on average (70% of their mean size), and too low in 16. Against seven measured activation energies of eliminations from silanes, halodisilanes and germanes in the gas, r²SCAN+rVV10 with zero-point terms was off by 0.18 eV on average (8%), and missed our mark on the changes between like reactions (0.28 eV off, or about 100% of their mean size). On those molecules ωB97M-V (7%) and CCSD(T) (5%) met our marks. The highest step of one atom's removal didn't predict the measured activation energies of eight whole etches of Si and SiO₂, and missed our mark. Three of those, all by halogens or their atoms, had a stage for which no path to a stable product was found, and the other five were off by 0.8 eV on average (about 80%). RPBE has no dispersion term, so can put a state that dispersion binds, as it does a large adsorbed molecule, far too high. The methods' agreement is therefore also counted without it. A value “on a cluster” is a hybrid's on the slab, corrected to the named method on a cluster that is cut from it, and so isn't independent of that hybrid's."], "members": [{"member": "(OH)", "r²SCAN+rVV10": 0.95, "CCSD(T) on a cluster": 1.19, "HSE06-D3(BJ)": 1.05, "rev-vdW-DF2": 0.95, "RPBE": 1.44, "ωB97M-V": 1.09}, {"member": "F", "note": "Its own record lists a doubt.", "r²SCAN+rVV10": 1.0, "CCSD(T) on a cluster": 1.26, "HSE06-D3(BJ)": 1.13, "rev-vdW-DF2": 1.05, "RPBE": 1.6, "ωB97M-V": 1.14}, {"member": "H", "r²SCAN+rVV10": 1.17, "CCSD(T) on a cluster": 1.38, "HSE06-D3(BJ)": 1.24, "rev-vdW-DF2": 1.16, "RPBE": 1.54, "ωB97M-V": 1.29}], "agreement": {"margin": 0.03, "all methods but CCSD(T) on a cluster and RPBE": {"on_each_member's_sign": {"agree": 3, "disagree": 0}, "on_each_pair's_order": {"agree": 3, "disagree": 0}}, "all methods": {"on_each_member's_sign": {"agree": 3, "disagree": 0}, "on_each_pair's_order": {"agree": 2, "disagree": 1}}, "HSE06-D3(BJ) against r²SCAN+rVV10": {"on_each_member's_sign": {"agree": 3, "disagree": 0}, "on_each_pair's_order": {"agree": 3, "disagree": 0}, "mean_difference": 0.1, "mean_absolute_difference_as_percent_of_the_mean_size": 9.6, "mean_absolute_difference_in_changes_between_members_as_percent_of_their_mean_size": 27.3}, "rev-vdW-DF2 against r²SCAN+rVV10": {"on_each_member's_sign": {"agree": 3, "disagree": 0}, "on_each_pair's_order": {"agree": 3, "disagree": 0}, "mean_difference": 0.0133, "mean_absolute_difference_as_percent_of_the_mean_size": 1.9, "mean_absolute_difference_in_changes_between_members_as_percent_of_their_mean_size": 27.3}, "ωB97M-V against r²SCAN+rVV10": {"on_each_member's_sign": {"agree": 3, "disagree": 0}, "on_each_pair's_order": {"agree": 3, "disagree": 0}, "mean_difference": 0.133, "mean_absolute_difference_as_percent_of_the_mean_size": 12.8, "mean_absolute_difference_in_changes_between_members_as_percent_of_their_mean_size": 9.1}, "CCSD(T) on a cluster against r²SCAN+rVV10": {"on_each_member's_sign": {"agree": 3, "disagree": 0}, "on_each_pair's_order": {"agree": 3, "disagree": 0}, "mean_difference": 0.237, "mean_absolute_difference_as_percent_of_the_mean_size": 22.8, "mean_absolute_difference_in_changes_between_members_as_percent_of_their_mean_size": 22.7}, "RPBE against r²SCAN+rVV10": {"on_each_member's_sign": {"agree": 3, "disagree": 0}, "on_each_pair's_order": {"agree": 2, "disagree": 1}, "mean_difference": 0.487, "mean_absolute_difference_as_percent_of_the_mean_size": 46.8, "mean_absolute_difference_in_changes_between_members_as_percent_of_their_mean_size": 104.5}}}, {"quantity": "the adsorption energy, in eV", "methods_and_checks": ["Plane-wave PAW DFT on slabs in the DFT code, with no zero-point terms. A learned potential proposed the structures, r²SCAN+rVV10 converged them, and any other method is a single point on those. Where 17 saddles from the same search were set against experiments, mostly for small molecules on silicon and metals, r²SCAN+rVV10's energy from the gas was off by 0.38 eV on average (70% of their mean size), and too low in 16. Against seven measured activation energies of eliminations from silanes, halodisilanes and germanes in the gas, r²SCAN+rVV10 with zero-point terms was off by 0.18 eV on average (8%), and missed our mark on the changes between like reactions (0.28 eV off, or about 100% of their mean size). On those molecules ωB97M-V (7%) and CCSD(T) (5%) met our marks. The highest step of one atom's removal didn't predict the measured activation energies of eight whole etches of Si and SiO₂, and missed our mark. Three of those, all by halogens or their atoms, had a stage for which no path to a stable product was found, and the other five were off by 0.8 eV on average (about 80%). RPBE has no dispersion term, so can put a state that dispersion binds, as it does a large adsorbed molecule, far too high. The methods' agreement is therefore also counted without it. A value “on a cluster” is a hybrid's on the slab, corrected to the named method on a cluster that is cut from it, and so isn't independent of that hybrid's."], "members": [{"member": "(OH)", "r²SCAN+rVV10": -0.73, "CCSD(T) on a cluster": -0.66, "HSE06-D3(BJ)": -0.71, "rev-vdW-DF2": -0.68, "RPBE": -0.39, "ωB97M-V": -0.66}, {"member": "F", "note": "Its own record lists a doubt.", "CCSD(T) on a cluster": -0.63, "HSE06-D3(BJ)": -0.66, "rev-vdW-DF2": -0.64, "RPBE": -0.34, "ωB97M-V": -0.63}, {"member": "H", "r²SCAN+rVV10": -0.72, "CCSD(T) on a cluster": -0.65, "HSE06-D3(BJ)": -0.7, "rev-vdW-DF2": -0.66, "RPBE": -0.38, "ωB97M-V": -0.66}]}, {"quantity": "the reaction energy, in eV", "methods_and_checks": ["Plane-wave PAW DFT on slabs in the DFT code, with no zero-point terms. A learned potential proposed the structures, r²SCAN+rVV10 converged them, and any other method is a single point on those. Where 17 saddles from the same search were set against experiments, mostly for small molecules on silicon and metals, r²SCAN+rVV10's energy from the gas was off by 0.38 eV on average (70% of their mean size), and too low in 16. Against seven measured activation energies of eliminations from silanes, halodisilanes and germanes in the gas, r²SCAN+rVV10 with zero-point terms was off by 0.18 eV on average (8%), and missed our mark on the changes between like reactions (0.28 eV off, or about 100% of their mean size). On those molecules ωB97M-V (7%) and CCSD(T) (5%) met our marks. The highest step of one atom's removal didn't predict the measured activation energies of eight whole etches of Si and SiO₂, and missed our mark. Three of those, all by halogens or their atoms, had a stage for which no path to a stable product was found, and the other five were off by 0.8 eV on average (about 80%). RPBE has no dispersion term, so can put a state that dispersion binds, as it does a large adsorbed molecule, far too high. The methods' agreement is therefore also counted without it. A value “on a cluster” is a hybrid's on the slab, corrected to the named method on a cluster that is cut from it, and so isn't independent of that hybrid's."], "members": [{"member": "(OH)", "note": "It's to the lowest product found, which is at another bond or site than the path. The path's own is +0.30 eV in r²SCAN+rVV10.", "r²SCAN+rVV10": -0.16, "CCSD(T) on a cluster": -0.05, "HSE06-D3(BJ)": -0.05, "rev-vdW-DF2": -0.06, "RPBE": 0.31, "ωB97M-V": -0.12}, {"member": "F", "note": "Its own record lists a doubt. It's to the lowest product found, which is at another bond or site than the path. The path's own is +0.41 eV in r²SCAN+rVV10.", "r²SCAN+rVV10": -0.19, "CCSD(T) on a cluster": -0.09, "HSE06-D3(BJ)": -0.07, "rev-vdW-DF2": -0.11, "RPBE": 0.29, "ωB97M-V": -0.15}, {"member": "H", "note": "It's to the lowest product found, which is at another bond or site than the path. The path's own is +0.37 eV in r²SCAN+rVV10.", "r²SCAN+rVV10": -0.18, "CCSD(T) on a cluster": -0.08, "HSE06-D3(BJ)": -0.06, "rev-vdW-DF2": -0.11, "RPBE": 0.3, "ωB97M-V": -0.14}], "agreement": {"margin": 0.03, "all methods but CCSD(T) on a cluster and RPBE": {"on_each_member's_sign": {"agree": 3, "disagree": 0}, "on_each_pair's_order": {"agree": 0, "disagree": 0, "too_close_to_tell": 3}}, "all methods": {"on_each_member's_sign": {"agree": 0, "disagree": 3}, "on_each_pair's_order": {"agree": 0, "disagree": 0, "too_close_to_tell": 3}}, "HSE06-D3(BJ) against r²SCAN+rVV10": {"on_each_member's_sign": {"agree": 3, "disagree": 0}, "on_each_pair's_order": {"agree": 0, "disagree": 0, "too_close_to_tell": 3}, "mean_difference": 0.117, "mean_absolute_difference_as_percent_of_the_mean_size": 66.0, "mean_absolute_difference_in_changes_between_members_as_percent_of_their_mean_size": null}, "rev-vdW-DF2 against r²SCAN+rVV10": {"on_each_member's_sign": {"agree": 3, "disagree": 0}, "on_each_pair's_order": {"agree": 0, "disagree": 0, "too_close_to_tell": 3}, "mean_difference": 0.0833, "mean_absolute_difference_as_percent_of_the_mean_size": 47.2, "mean_absolute_difference_in_changes_between_members_as_percent_of_their_mean_size": null}, "ωB97M-V against r²SCAN+rVV10": {"on_each_member's_sign": {"agree": 3, "disagree": 0}, "on_each_pair's_order": {"agree": 0, "disagree": 0, "too_close_to_tell": 3}, "mean_difference": 0.04, "mean_absolute_difference_as_percent_of_the_mean_size": 22.6, "mean_absolute_difference_in_changes_between_members_as_percent_of_their_mean_size": null}, "CCSD(T) on a cluster against r²SCAN+rVV10": {"on_each_member's_sign": {"agree": 3, "disagree": 0}, "on_each_pair's_order": {"agree": 0, "disagree": 0, "too_close_to_tell": 3}, "mean_difference": 0.103, "mean_absolute_difference_as_percent_of_the_mean_size": 58.5, "mean_absolute_difference_in_changes_between_members_as_percent_of_their_mean_size": null}, "RPBE against r²SCAN+rVV10": {"on_each_member's_sign": {"agree": 0, "disagree": 3}, "on_each_pair's_order": {"agree": 0, "disagree": 0, "too_close_to_tell": 3}, "mean_difference": 0.477, "mean_absolute_difference_as_percent_of_the_mean_size": 269.8, "mean_absolute_difference_in_changes_between_members_as_percent_of_their_mean_size": null}}}]}